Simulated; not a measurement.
{"conductor": "Pt (fcc)", "space_group": "Fm-3m (225)", "shape": "a free-standing (111) film", "atoms_in_the_bare_cut's_repeat": "Pt8", "nominal_thickness_nm_at_PBEsol's_lattice": 1.81, "series": ["The (111) films of Pt (fcc)", "Conductors' bare films of about 1.8 nm in thickness"], "about": "The ballistic conductance counts the channels that are open along the current, with the atoms at rest. It's the most that this perfect periodic structure could pass, with ideal contacts, and isn't a resistivity: a real line conducts far less once it's longer than a mean free path, and roughness can scatter its surface's states most.", "method": "Plane-wave PAW DFT in VASP, in PBEsol, r²SCAN, RPBE and PBEsol+SOC, at 450 eV, with the datasets Pt, about 15 Å of vacuum and no dipole correction. The structure is PBEsol's, and in r²SCAN and RPBE it's scaled evenly to that method's own bulk volume, without being relaxed again. PBEsol+SOC adds spin–orbit coupling to PBEsol's converged potential, without further self-consistency. The self-consistent run, which gives the work function, has a Gaussian smearing of 0.06 eV, and k-points that span 60 Å or more. In its fixed potential we took the bands and their slopes at 792 k-points in PBEsol, on a mesh that is 2 times as fine near the Fermi level. Our own script then continued each level linearly across its cell of that mesh, found the chemical potential at 300 K, and averaged the number of open channels over the electrons' energies. The bulk's values are calculated likewise, along the same direction. The nominal thickness is that of a layer that holds the conductor's atoms at the bulk's mean volume for an atom. The excess energy is at 0 K, over as much of the bulk crystal as its atoms make. 1 fΩ m² is 10⁻¹⁵ Ω m², and one quantum is 77.5 µS.", "structure_found_by": "It's a flat cut through the crystal. It keeps PBEsol's bulk lattice along its plane, in the shortest repeat. PBEsol relaxed all its atoms, both as cut and from a shaken start with no symmetry. The shaken one ended no lower, to within 5 meV, so PBEsol then relaxed the other. Longer repeats and other packings weren't searched, so it needn't be the lowest form, and a real film might reconstruct or break up. PBEsol's relaxation has 0.1 eV of smearing, and k-points that span 40 Å or more. With those it also tried a start with parallel moments and one with mixed signs. No moment of 0.1 μB stayed that lowers the cell by 3 meV, so the final runs start with no spin.", "tests": "Our sums gave free electrons' exact conductance within 1% in one, two and three dimensions, but they can miscount at a node or a small gap, usually upwards, unless the mesh there is very fine. Several metals' bulk conductances are within about 1% of those that a second code, our DFT code, gave by another method, and CoSi's and CuAl2's within 3%. A finer mesh moved most tested bulks' by at most about 1%. In seven films, of Cu, Ru, Mo, NiAl, MoP, CoSi and NbAs, a cutoff of 600 eV, 5 Å more vacuum, denser k-points or a finer mesh for the bands moved r²SCAN's conductance by at most 1.1%, its excess energy by 0.4% and its work function by 0.03 eV (0.7%). ", "lab_check": "The conductance hasn't been checked against measurements. The work functions missed our check, on 24 clean faces of ten elements, in films of 1.5 nm or more, against Derry, Kern and Worth's recommended values (as arXiv:1902.07811 quotes them). On average r²SCAN's were 0.28 eV (5.9%) off, PBEsol's 0.20 eV (4.2%) and RPBE's 0.41 eV (8.7%), mostly too low, where our mark was 5%. Their changes between faces were 38 to 43% off, against a mark of 35%, though about 89% had the right sign.", "results": {"PBEsol": {"ballistic_conductance_along": {"[10-1]": {"in_quanta_of_2e2_over_h_per_nm_of_width": 43.9, "per_area_of_the_cross_section_per_fOhm_m2": 1.88, "the_bulk's_per_fOhm_m2": 2.14, "over_the_bulk's": 0.88, "quanta_with_the_chemical_potential_shifted_by_eV": {"-0.2": 44.2, "-0.1": 46.5, "+0.1": 38.1, "+0.2": 31.9}, "conductivity_over_the_bulk's_if_all_states_had_one_lifetime": 0.703}, "[1-21]": {"in_quanta_of_2e2_over_h_per_nm_of_width": 42.3, "per_area_of_the_cross_section_per_fOhm_m2": 1.81, "the_bulk's_per_fOhm_m2": 2.17, "over_the_bulk's": 0.837, "quanta_with_the_chemical_potential_shifted_by_eV": {"-0.2": 42.9, "-0.1": 45.1, "+0.1": 36.3, "+0.2": 29.9}, "conductivity_over_the_bulk's_if_all_states_had_one_lifetime": 0.703}}, "density_of_states_at_the_chemical_potential_per_eV_and_atom_of_the_conductor": 2.22, "the_bulk's_density_of_states": 2.0, "work_function_eV": 5.86, "excess_energy_eV_per_atom": 0.192, "excess_energy_per_nominal_surface_J_m2": 1.85}, "r²SCAN": {"lengths_scaled_by": 1.0068, "ballistic_conductance_along": {"[10-1]": {"in_quanta_of_2e2_over_h_per_nm_of_width": 42.3, "per_area_of_the_cross_section_per_fOhm_m2": 1.8, "the_bulk's_per_fOhm_m2": 2.03, "over_the_bulk's": 0.886, "quanta_with_the_chemical_potential_shifted_by_eV": {"-0.2": 43.2, "-0.1": 44.9, "+0.1": 37.1, "+0.2": 31.3}, "conductivity_over_the_bulk's_if_all_states_had_one_lifetime": 0.72}, "[1-21]": {"in_quanta_of_2e2_over_h_per_nm_of_width": 40.6, "per_area_of_the_cross_section_per_fOhm_m2": 1.73, "the_bulk's_per_fOhm_m2": 2.06, "over_the_bulk's": 0.839, "quanta_with_the_chemical_potential_shifted_by_eV": {"-0.2": 42.0, "-0.1": 43.5, "+0.1": 35.2, "+0.2": 29.2}, "conductivity_over_the_bulk's_if_all_states_had_one_lifetime": 0.72}}, "density_of_states_at_the_chemical_potential_per_eV_and_atom_of_the_conductor": 2.07, "the_bulk's_density_of_states": 1.97, "work_function_eV": 5.76, "excess_energy_eV_per_atom": 0.177, "excess_energy_per_nominal_surface_J_m2": 1.69}, "RPBE": {"lengths_scaled_by": 1.0189, "ballistic_conductance_along": {"[10-1]": {"in_quanta_of_2e2_over_h_per_nm_of_width": 42.5, "per_area_of_the_cross_section_per_fOhm_m2": 1.78, "the_bulk's_per_fOhm_m2": 2.01, "over_the_bulk's": 0.888, "quanta_with_the_chemical_potential_shifted_by_eV": {"-0.2": 42.5, "-0.1": 45.5, "+0.1": 36.0, "+0.2": 30.0}, "conductivity_over_the_bulk's_if_all_states_had_one_lifetime": 0.697}, "[1-21]": {"in_quanta_of_2e2_over_h_per_nm_of_width": 40.8, "per_area_of_the_cross_section_per_fOhm_m2": 1.72, "the_bulk's_per_fOhm_m2": 2.04, "over_the_bulk's": 0.84, "quanta_with_the_chemical_potential_shifted_by_eV": {"-0.2": 41.2, "-0.1": 44.0, "+0.1": 34.1, "+0.2": 28.1}, "conductivity_over_the_bulk's_if_all_states_had_one_lifetime": 0.697}}, "density_of_states_at_the_chemical_potential_per_eV_and_atom_of_the_conductor": 2.39, "the_bulk's_density_of_states": 2.21, "work_function_eV": 5.61, "excess_energy_eV_per_atom": 0.138, "excess_energy_per_nominal_surface_J_m2": 1.28}, "PBEsol+SOC": {"ballistic_conductance_along": {"[10-1]": {"in_quanta_of_2e2_over_h_per_nm_of_width": 35.9, "per_area_of_the_cross_section_per_fOhm_m2": 1.54, "the_bulk's_per_fOhm_m2": 1.76, "over_the_bulk's": 0.872, "quanta_with_the_chemical_potential_shifted_by_eV": {"-0.2": 39.0, "-0.1": 38.8, "+0.1": 32.4, "+0.2": 28.9}, "conductivity_over_the_bulk's_if_all_states_had_one_lifetime": 0.723}, "[1-21]": {"in_quanta_of_2e2_over_h_per_nm_of_width": 34.7, "per_area_of_the_cross_section_per_fOhm_m2": 1.49, "the_bulk's_per_fOhm_m2": 1.77, "over_the_bulk's": 0.837, "quanta_with_the_chemical_potential_shifted_by_eV": {"-0.2": 37.6, "-0.1": 37.5, "+0.1": 30.9, "+0.2": 27.5}, "conductivity_over_the_bulk's_if_all_states_had_one_lifetime": 0.723}}, "density_of_states_at_the_chemical_potential_per_eV_and_atom_of_the_conductor": 1.8, "the_bulk's_density_of_states": 1.74}}, "agreement_on_the_conductance_per_area": {"[10-1]": {"range_across_methods_as_percent_of_their_mean": 20, "it_is": "below the bulk's in every method"}, "[1-21]": {"range_across_methods_as_percent_of_their_mean": 19, "it_is": "below the bulk's in every method"}}, "inside_the_film": {"about": "In PBEsol. The shares of the conductance along [10-1] weigh each state by its projections on the atoms' spheres, which favour d orbitals.", "layers": 8, "spacings_of_the_top_layers_in_the_bulk_and_here_A": [[2.262, 2.279], [2.262, 2.248], [2.262, 2.251]], "percent_of_the_conductance_by_layer_from_the_top": [["Pt", 11.8], ["Pt", 13.5], ["Pt", 12.2], ["Pt", 12.4], ["Pt", 12.4], ["Pt", 12.2], ["Pt", 13.5], ["Pt", 11.8]]}, "structure_in_PBEsol": {"repeat_A": [[2.7698, 0.0, 0.0], [1.3849, 2.3988, 0.0]], "currents'_directions": {"[10-1]": [1.0, 0.0, 0.0], "[1-21]": [0.0, -1.0, 0.0]}, "atoms_A": [["Pt", 1.385, 0.8, 7.493], ["Pt", 0.0, 0.0, 9.772], ["Pt", 2.77, 1.599, 12.02], ["Pt", 1.385, 0.8, 14.271], ["Pt", 0.0, 0.0, 16.529], ["Pt", 2.77, 1.599, 18.78], ["Pt", 1.385, 0.8, 21.028], ["Pt", 0.0, 0.0, 23.307]]}, "run_times": ["PBEsol relaxation of a bulk crystal, in VASP, 2 runs (1 atoms): 8 to 11 s each on 16 vCPUs (AMD EPYC).", "PBEsol bands of a bulk crystal, in VASP (1 atoms): 111 s on 16 vCPUs (AMD EPYC).", "r²SCAN relaxation of a bulk crystal, in VASP, 2 runs (1 atoms): 14 to 28 s each on 16 vCPUs (AMD EPYC).", "r²SCAN bands of a bulk crystal, in VASP (1 atoms): 319 s on 16 vCPUs (AMD EPYC).", "RPBE relaxation of a bulk crystal, in VASP, 2 runs (1 atoms): 6 to 22 s each on 16 vCPUs (AMD EPYC).", "RPBE bands of a bulk crystal, in VASP (1 atoms): 39 s on 16 vCPUs (AMD EPYC).", "PBEsol bands with spin–orbit coupling of a bulk crystal, in VASP (1 atoms): 564 s on 16 vCPUs (AMD EPYC).", "PBEsol relaxation of a film, in VASP, 3 runs (8 atoms): 51 to 492 s each on 16 vCPUs (AMD EPYC, Intel Xeon).", "PBEsol single point of a film, in VASP, 2 runs (8 atoms): 119 to 162 s each on 16 vCPUs (AMD EPYC).", "PBEsol bands of a film, in VASP (8 atoms): 781 s on 16 vCPUs (Intel Xeon).", "PBEsol single point of a bulk crystal, in VASP (1 atoms): 41 s on 16 vCPUs (AMD EPYC).", "r²SCAN bands of a film, in VASP (8 atoms): 1,821 s on 16 vCPUs (Intel Xeon).", "r²SCAN single point of a bulk crystal, in VASP (1 atoms): 48 s on 16 vCPUs (AMD EPYC).", "RPBE bands of a film, in VASP (8 atoms): 713 s on 16 vCPUs (Intel Xeon).", "RPBE single point of a bulk crystal, in VASP (1 atoms): 27 s on 16 vCPUs (Intel Xeon).", "PBEsol bands with spin–orbit coupling of a film, in VASP (8 atoms): 3,580 s on 16 vCPUs (AMD EPYC)."]}